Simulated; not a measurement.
{"material": "amorphous SiO₂/largely crystalline HfO₂ with an oxide layer of 75% Ce and 25% Dy", "family": "dipole layers between amorphous silica and largely crystalline hafnia", "design": {"dopant": "Ce", "codopant": "Dy", "share": 25}, "added_cations_1e14_per_cm2": {"Ce": 5.44, "Dy": 1.81}, "method": "Learned potentials made this structure. NEP89 quenched the two films, and PET-MAD relaxed them, and then, with every mass set to 25 u, melted the middle of the stack at 5000 K, held it at 3200 K for 4.5 ps, cooled it to 1400 K in 9 ps and then to 100 K, and relaxed it. r²SCAN in our DFT code at 500 eV (PAW, Γ point, dipole correction) then relaxed it for up to 12 steps, towards 0.12 eV/Å. Atoms tagged 0 stayed where the potentials put them, and those tagged 2 moved as one body. The undoped stacks' and crystalline oxides' values were calculated beforehand in our DFT code, with the same PAW files. A threshold shift is the vacuum step of a blank, which is the same stack with a layer of HfO₂, less this stack's. The learned potential is poor for open 4f shells, so it melted Y in place of Dy, and only the DFT relaxation tells the two apart. There Dy is trivalent, with its 4f electrons held in the core, so their levels are left out of the gap.", "check_against_measurements": "This method missed its check: for six elements, differences between mean shifts were 0.32 V off, where 0.25 was allowed and predicting no change gives 0.44. That supports a large change's direction, and not its size. The other quantities are unchecked. No measured shift was compared for Ce. Measured with Dy alone, in other stacks: about −0.25 V from a 1 nm cap, of which an unknown share reached the interface (Van Elshocht et al., Journal of Vacuum Science and Technology B 27, 209, 2009).", "limits": "There is no silicon channel, gate metal or fixed charge, and the layer was put at the interface by hand. The potentials have no explicit long-range electrostatics. PET-MAD's energies favour large dipoles more than r²SCAN's do, so it probably exaggerates differences between layers. The slab's free faces can set its gap. The melt's height is fixed by an assumed volume for each oxide, which the added thickness mostly repeats.", "note": "This is one small glass. Its step scatters from glass to glass by 0.6 to 1.2 V, depending on the layer, so only the mean of many is a prediction. A state's shares are as our DFT code divides it among the atoms, and another division would give other shares.", "caution": "Some of these results are doubtful; see the notes after them.", "zero_of_the_shifts": "The blank only adds HfO₂ to HfO₂, which should shift nothing, yet its vacuum step lies 0.26 ± 0.05 V from that of the stack with no layer, for an unknown cause. So the zero of these shifts is unsure by about that much, and those from the blank were mostly more negative than the measured ones.", "threshold_shift_of_all_cells_V": {"mean": -0.391, "standard_error": 0.057, "cells": 126, "mean_from_the_stack_with_no_layer": -0.13}, "r2SCAN": {"vacuum_step_hafnia_less_silica_eV": -0.226, "slab_gap_eV": 0.469, "highest_filled_state_shares": {"O": 0.95, "Si": 0.0, "Hf": 0.04, "Dy": 0.0, "Ce": 0.0}, "lowest_empty_state_shares": {"O": 0.04, "Si": 0.0, "Hf": 0.0, "Dy": 0.0, "Ce": 0.96}, "threshold_shift_V": -0.801, "largest_force_left_eV_per_angstrom": 0.094, "dopants": {"Ce": {"effective_coordination_number": 4.63, "oxygen_bond_angstrom": 2.209, "share_of_its_oxygens_on_Si": 0.35, "share_of_its_oxygens_on_Hf": 0.43}, "Dy": {"effective_coordination_number": 4.55, "oxygen_bond_angstrom": 2.219, "share_of_its_oxygens_on_Si": 0.33, "share_of_its_oxygens_on_Hf": 0.33}}, "Si_O_Si_bridges": 44, "oxygens_on_one_Si": 8, "O_O_bonds": 0}, "structure_from_the_learned_potentials": {"cell_angstrom": [10.5, 10.5, 30.0], "elements": "O Si O Si O O O O O O Si O Si O O O O Si O Si O O O Si O O Si O O O O Si Si Si O O Si O Si O O O O O O O Si Si Si O Si O Si Si O Si O O O O Si O Si Si O O O O O O Si O O Hf O O O O O O O Hf O O Hf O O Hf Hf Hf Hf O O O O O Hf O O O O O Hf O Hf Hf Hf O Hf O Hf Hf O O O Hf O Hf Hf O O O O Hf O O O O O O Hf O O Hf O O Hf O O Hf Hf O O O Dy Ce O O O Ce O O O O O O O O O Ce Dy O Ce O Ce O Ce", "tags": "10001100010110110101101110011001111100011100111000100111100001000000010011211212221112221112221121211221212112211211211221221222211222112112221111111111111111111111111", "positions_angstrom": [[0.857, 1.556, 13.463], [8.499, 0.38, 6.685], [6.005, 5.307, 8.278], [9.253, 5.872, 7.22], [5.593, 1.073, 12.673], [7.012, 3.567, 10.07], [2.183, 1.842, 8.466], [8.112, 10.235, 8.128], [0.698, 2.908, 6.546], [6.4, 8.82, 9.327], [9.8, 2.844, 7.393], [10.137, 5.761, 10.569], [0.997, 2.112, 9.531], [5.594, 0.103, 7.659], [3.607, 5.832, 12.216], [8.034, 0.785, 12.224], [1.512, 9.627, 8.135], [6.599, 7.998, 10.687], [10.091, 1.973, 8.729], [9.471, 7.126, 10.05], [5.246, 5.392, 15.048], [7.318, 10.379, 5.673], [6.459, 0.713, 10.215], [5.582, 4.269, 13.985], [8.089, 7.399, 10.836], [7.854, 5.862, 6.388], [1.434, 7.113, 6.371], [2.609, 8.359, 10.151], [5.925, 4.778, 12.424], [1.994, 0.681, 6.106], [9.397, 4.352, 7.759], [1.427, 8.44, 11.307], [1.577, 0.873, 12.24], [2.195, 5.912, 12.954], [1.508, 7.266, 12.424], [6.378, 9.081, 11.901], [5.011, 2.874, 6.47], [5.503, 6.865, 6.17], [4.252, 7.87, 6.178], [4.55, 4.385, 10.187], [5.528, 6.812, 10.782], [0.94, 1.123, 10.765], [9.069, 6.907, 8.484], [4.816, 9.271, 5.462], [0.024, 8.3, 10.47], [9.489, 2.478, 15.378], [4.181, 1.55, 13.368], [2.5, 8.381, 8.526], [2.096, 2.129, 6.862], [8.59, 2.023, 6.663], [4.886, 5.465, 11.361], [5.71, 4.23, 5.889], [5.738, 3.947, 9.154], [0.252, 4.42, 11.157], [9.622, 3.569, 11.92], [6.613, 0.167, 11.791], [1.089, 3.654, 10.023], [1.685, 7.072, 7.99], [0.053, 6.23, 6.252], [9.991, 10.393, 6.379], [1.025, 9.971, 6.604], [3.632, 7.696, 15.272], [6.66, 10.376, 8.841], [6.28, 5.552, 6.676], [3.852, 8.416, 7.645], [5.303, 1.534, 5.588], [3.381, 3.003, 6.436], [5.571, 2.79, 8.015], [1.128, 8.597, 5.776], [2.319, 5.503, 18.606], [5.718, 0.02, 6.036], [2.946, 6.941, 5.685], [9.61, 0.234, 18.59], [8.061, 9.325, 19.138], [6.363, 9.196, 22.718], [4.293, 9.823, 17.004], [2.018, 3.399, 16.207], [6.36, 3.949, 22.719], [0.939, 0.01, 20.767], [8.113, 3.623, 24.53], [8.113, 8.874, 24.531], [4.611, 5.063, 23.013], [7.978, 8.668, 17.166], [10.288, 8.966, 15.47], [9.848, 1.406, 20.309], [9.862, 9.197, 22.715], [1.119, 1.18, 24.478], [8.111, 10.312, 23.005], [1.073, 3.986, 19.24], [2.907, 1.61, 20.426], [8.291, 4.156, 19.056], [9.865, 1.222, 22.524], [4.613, 1.18, 24.477], [2.859, 3.95, 22.72], [8.18, 0.081, 20.862], [6.422, 0.282, 18.855], [4.613, 10.31, 23.006], [4.634, 0.022, 20.868], [1.11, 3.62, 24.538], [3.706, 0.749, 14.663], [1.478, 8.219, 17.352], [6.362, 6.473, 22.528], [2.861, 7.726, 24.11], [8.149, 5.305, 20.894], [2.861, 2.474, 24.105], [8.346, 4.116, 15.717], [9.862, 2.476, 24.106], [6.108, 8.206, 19.139], [1.342, 9.131, 19.202], [1.107, 8.874, 24.532], [1.112, 5.061, 23.012], [9.852, 6.755, 20.418], [4.687, 2.566, 20.409], [2.864, 1.227, 22.518], [8.121, 7.854, 20.605], [2.815, 6.453, 20.313], [4.608, 3.621, 24.534], [6.486, 6.568, 20.347], [4.637, 9.622, 18.928], [9.865, 3.946, 22.719], [8.105, 1.184, 24.475], [1.102, 5.238, 20.889], [1.118, 6.433, 24.482], [1.111, 10.313, 23.004], [2.818, 0.231, 18.946], [2.866, 6.476, 22.525], [2.86, 9.201, 22.723], [9.861, 6.472, 22.528], [8.114, 6.432, 24.483], [1.134, 7.725, 20.636], [6.291, 1.466, 20.479], [6.36, 1.223, 22.519], [4.613, 8.87, 24.531], [6.363, 7.724, 24.11], [7.638, 3.443, 17.359], [9.909, 5.467, 18.808], [9.862, 7.729, 24.107], [4.648, 5.727, 20.806], [4.592, 6.462, 17.625], [6.36, 2.475, 24.103], [8.114, 5.062, 23.01], [4.612, 6.43, 24.487], [3.258, 8.238, 19.529], [1.076, 2.572, 20.754], [9.878, 0.536, 16.338], [9.894, 7.323, 16.632], [1.487, 0.516, 16.469], [7.059, 3.572, 14.196], [1.277, 4.67, 12.388], [6.229, 7.21, 16.769], [2.599, 2.795, 18.772], [4.424, 3.13, 13.772], [6.994, 5.721, 18.647], [1.593, 9.728, 12.276], [3.117, 1.426, 12.152], [7.958, 2.61, 20.334], [4.538, 3.346, 16.79], [7.854, 6.197, 15.974], [9.902, 8.214, 18.909], [3.333, 1.741, 16.875], [0.775, 3.532, 14.486], [2.173, 5.524, 14.491], [7.664, 2.88, 11.96], [10.083, 5.138, 15.565], [2.502, 9.188, 15.554], [9.963, 2.877, 18.79], [3.37, 5.181, 16.47]]}, "structure_after_r2SCAN": {"cell_angstrom": [10.5, 10.5, 30.0], "elements": "O Si O Si O O O O O O Si O Si O O O O Si O Si O O O Si O O Si O O O O Si Si Si O O Si O Si O O O O O O O Si Si Si O Si O Si Si O Si O O O O Si O Si Si O O O O O O Si O O Hf O O O O O O O Hf O O Hf O O Hf Hf Hf Hf O O O O O Hf O O O O O Hf O Hf Hf Hf O Hf O Hf Hf O O O Hf O Hf Hf O O O O Hf O O O O O O Hf O O Hf O O Hf O O Hf Hf O O O Dy Ce O O O Ce O O O O O O O O O Ce Dy O Ce O Ce O Ce", "tags": "10001100010110110101101110011001111100011100111000100111100001000000010011211212221112221112221121211221212112211211211221221222211222112112221111111111111111111111111", "positions_angstrom": [[1.039, 1.597, 13.409], [8.499, 0.38, 6.685], [6.005, 5.307, 8.278], [9.253, 5.872, 7.22], [5.741, 1.064, 12.695], [7.015, 3.566, 10.069], [2.183, 1.842, 8.466], [8.112, 10.235, 8.128], [0.698, 2.908, 6.546], [6.413, 8.811, 9.331], [9.8, 2.844, 7.393], [10.16, 5.746, 10.569], [1.003, 2.106, 9.532], [5.594, 0.103, 7.659], [3.618, 5.801, 12.237], [8.132, 0.748, 12.095], [1.512, 9.627, 8.135], [6.615, 7.969, 10.683], [10.091, 1.973, 8.729], [9.486, 7.106, 10.049], [5.253, 5.218, 15.034], [7.318, 10.379, 5.673], [6.446, 0.709, 10.209], [5.574, 4.123, 13.962], [8.101, 7.362, 10.832], [7.854, 5.862, 6.388], [1.434, 7.113, 6.371], [2.622, 8.352, 10.144], [5.911, 4.677, 12.408], [1.994, 0.681, 6.106], [9.397, 4.352, 7.759], [1.428, 8.423, 11.289], [1.678, 0.829, 12.201], [2.204, 5.911, 12.98], [1.522, 7.245, 12.393], [6.418, 9.058, 11.898], [5.011, 2.874, 6.47], [5.503, 6.865, 6.17], [4.252, 7.87, 6.178], [4.542, 4.378, 10.174], [5.555, 6.776, 10.815], [1.001, 1.099, 10.746], [9.069, 6.907, 8.484], [4.816, 9.271, 5.462], [0.031, 8.287, 10.446], [9.542, 2.405, 15.286], [4.257, 1.413, 13.347], [2.5, 8.381, 8.526], [2.096, 2.129, 6.862], [8.59, 2.023, 6.663], [4.887, 5.43, 11.375], [5.71, 4.23, 5.889], [5.738, 3.947, 9.154], [0.269, 4.413, 11.182], [9.619, 3.565, 11.927], [6.682, 0.132, 11.762], [1.09, 3.642, 10.039], [1.685, 7.072, 7.99], [0.053, 6.23, 6.252], [9.991, 10.393, 6.379], [1.025, 9.971, 6.604], [4.145, 7.579, 15.326], [6.66, 10.376, 8.841], [6.28, 5.552, 6.676], [3.852, 8.416, 7.645], [5.303, 1.534, 5.588], [3.381, 3.003, 6.436], [5.571, 2.79, 8.015], [1.128, 8.597, 5.776], [2.311, 5.308, 18.58], [5.718, 0.02, 6.036], [2.946, 6.941, 5.685], [9.699, -0.029, 18.563], [8.066, 9.085, 19.124], [6.382, 8.976, 22.677], [4.365, 9.638, 17.002], [2.061, 3.275, 16.168], [6.379, 3.729, 22.678], [0.978, -0.209, 20.72], [8.132, 3.403, 24.489], [8.132, 8.654, 24.49], [4.63, 4.843, 22.972], [7.915, 8.442, 17.164], [10.112, 8.93, 15.49], [9.865, 1.181, 20.272], [9.88, 8.977, 22.673], [1.138, 0.961, 24.436], [8.13, 10.092, 22.963], [1.074, 3.765, 19.208], [2.905, 1.384, 20.382], [8.318, 3.94, 19.001], [9.884, 1.002, 22.482], [4.632, 0.961, 24.436], [2.878, 3.73, 22.679], [8.21, -0.142, 20.814], [6.444, 0.05, 18.834], [4.632, 10.091, 22.964], [4.642, -0.196, 20.835], [1.129, 3.401, 24.496], [3.862, 0.546, 14.614], [1.534, 8.082, 17.232], [6.381, 6.253, 22.487], [2.88, 7.507, 24.068], [8.174, 5.067, 20.848], [2.88, 2.254, 24.064], [8.352, 4.016, 15.661], [9.881, 2.256, 24.064], [6.099, 7.992, 19.155], [1.334, 8.917, 19.157], [1.126, 8.654, 24.49], [1.131, 4.842, 22.971], [9.868, 6.515, 20.38], [4.702, 2.323, 20.316], [2.883, 1.007, 22.476], [8.145, 7.62, 20.564], [2.829, 6.247, 20.293], [4.626, 3.401, 24.492], [6.502, 6.324, 20.287], [4.652, 9.408, 18.958], [9.884, 3.726, 22.677], [8.124, 0.964, 24.434], [1.127, 5.022, 20.852], [1.137, 6.214, 24.44], [1.13, 10.093, 22.963], [2.828, 0.015, 18.89], [2.885, 6.257, 22.484], [2.879, 8.981, 22.682], [9.88, 6.253, 22.486], [8.133, 6.213, 24.442], [1.138, 7.514, 20.588], [6.318, 1.252, 20.444], [6.379, 1.004, 22.478], [4.632, 8.651, 24.49], [6.382, 7.505, 24.068], [7.691, 3.267, 17.268], [9.94, 5.203, 18.786], [9.881, 7.509, 24.066], [4.66, 5.503, 20.758], [4.667, 6.205, 17.68], [6.379, 2.256, 24.062], [8.133, 4.843, 22.969], [4.631, 6.21, 24.446], [3.254, 8.018, 19.47], [1.078, 2.359, 20.716], [10.006, 0.481, 16.362], [9.811, 7.223, 16.551], [1.61, 0.34, 16.35], [7.06, 3.423, 14.125], [1.292, 4.664, 12.413], [6.138, 7.118, 16.627], [2.602, 2.581, 18.719], [4.407, 3.004, 13.734], [7.073, 5.522, 18.594], [1.58, 9.697, 12.258], [3.264, 1.222, 12.079], [7.978, 2.382, 20.266], [4.589, 3.177, 16.752], [7.814, 6.061, 15.843], [9.918, 7.954, 18.835], [3.391, 1.563, 16.862], [0.803, 3.5, 14.496], [2.166, 5.645, 14.535], [7.676, 2.836, 11.948], [10.09, 5.053, 15.57], [2.758, 8.95, 15.592], [9.992, 2.612, 18.71], [3.398, 4.999, 16.54]]}, "notes_on_the_results": {"known_limit": "Where our DFT code holds a lanthanide's 4f shell in the core, it uses pslibrary's PAW files with an added f projector. That projector was set by agreement with VASP, so a repeat in VASP isn't wholly independent. "}, "run_times": ["melt and quench of 2 cells with the learned potential PET-MAD, 64 runs (167 atoms): 2,269 to 6,037 s each on 4 vCPUs (AMD EPYC, Intel Xeon).", "r²SCAN relaxation in our DFT code, 127 runs (167 atoms): 453 to 4,989 s each on 16 vCPUs (AMD EPYC, Intel Xeon).", "HSE06 single point in our DFT code, 4 runs (167 atoms): 740 to 1,771 s each on 16 vCPUs (Intel Xeon).", "r²SCAN relaxation in our DFT code, with no result as it passed its time limit: 21,604 s on 16 vCPUs (Intel Xeon)."]}